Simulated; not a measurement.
{"formula": "Ti2V2Co", "space_group": "I4/mmm", "property": "phonon-limited electrical resistivity", "method": {"name": "An attempt at harmonic phonons and their coupling to each spin's electrons by linear response in PBEsol, without spin–orbit coupling, and then at the Boltzmann equation with the spins held as they came out, whose result our own script scales to the converged plasma energies", "program": "dft"}, "notes": ["Its metals are perfectly ordered here, and a real alloy of them may not be. The resistivity is the ordered model's. Scattering by disorder is left out, and can far outweigh the phonons', so the disordered alloy's may be many times higher.", "Magnons and disorder of the spins are left out. They add to the resistivity and mix the two spins' currents, the more so the nearer the ordering temperature is, which isn't calculated here.", "These numbers are for spins that are held in order, which can itself make directions differ. If the real crystal orders only below 300 K, or not at all, then at 300 K its current isn't polarised, and any disordered moments may scatter more than the phonons do.", "It's in PBEsol since we don't run r²SCAN's linear response on magnets.", "The remaining notes are on the crystal's structure and ground state.", "r²SCAN puts the magnetic metals Cr, Fe and Co too low in energy beside many of their compounds, so one that has been made can seem unstable, most of all where that element is among its competing phases.", "r²SCAN can give a metal moments that are too large, or that the real one lacks, and can choose the wrong order."], "caution": "Some of these results are doubtful; see the notes after them.", "values": {"resistivity_300K_microohm_cm": null}, "structure": {"cell": {"a": 3.028, "c": 15.175}, "sites": [["Ti", "4e", 0, 0, 0.4024], ["V", "4e", 0, 0, 0.2071], ["Co", "2a", 0, 0, 0]], "relaxed_in": "r²SCAN", "starting_structure": "a calculated one from the Alexandria database"}, "ground_state": {"method": "r²SCAN", "program": "dft", "energy_above_hull_meV_per_atom": 18, "magnetic_order": "antiferromagnetic", "kind_of_order_is_decided_in_this_method": false}, "notes_on_the_results": {"notes": ["No value is given. PBEsol loses or turns 86% of its moments, so the response would be of another state than the ground state's. Either state may be the real one.", "Its moments change by 100% with the smearing and k-points of the linear response, so they are too fragile for it. The run's numbers follow all the same. They may be far off.", "The DFT code relaxed the crystal again in PBEsol, starting from the ground state's magnetic order, where its volume is 3.7% smaller. The moments within its atoms' spheres are 88% below the ground state's. Linear response gave its harmonic phonons and their coupling to each spin's electrons, on a mesh that stands for a supercell 12 Å wide.", "With the spins held as they came out, the Boltzmann equation gives a perfect crystal 41.6 μΩ cm from phonons at 300 K, as the inverse of its mean conductivity. It is 32.6 in the plane of a and b, and 91.9 along c. The mean free path, weighted by the current, is 2.26 nm. That is so short that a real crystal's resistivity would begin to saturate.", "Carriers, in PBEsol: those of each spin have a plasma energy of 3.03 eV and 0.66 states per eV per atom, with λ = 0.70 and λ_tr = 0.72. λ_tr counts each collision by how much it turns the current.", "The two spins conduct alike along every direction, so the current isn't polarised.", "By Drude's formula, the resistivity is scaled from the plasma energies on the Fermi surface's mesh to the converged ones. On half as many points along each axis of that mesh, it differs by up to 15%. For any spin that carries much of the current, the full mesh's density of states is within 3% of the converged one. The phonons' own mesh wasn't refined. At q = (0, 0, 0.5), q = (0.5, 0, 0.5) and q = (0.5, 0.5, 0.5) in the reciprocal axes of the cell that is given, where a distortion would double the magnetic cell, the phonons are merely interpolated, so an instability there could be missed.", "The remaining notes are on the crystal's structure and ground state.", "The magnetic order is undecided, since the lowest states are too close to rank with confidence."], "on_the_method": {"known_error": "It leaves out magnons and disorder of the spins, and in our tests it gave 0.24 to 0.79 times the measured resistivities of seven magnets that are ordered at 300 K, and Fe's current a polarisation of 21%, against 77% measured in a film (arXiv:2412.20531). Those runs had passed the checks that this one failed."}}, "run_times": {"this_property": ["PBEsol single point, 2 runs (10 atoms, spin-polarised): 8 s (64 k-points) and 27 s (676 k-points) on 4 vCPUs (Intel Xeon).", "PBEsol relaxation (10 atoms, 288 k-points, spin-polarised, 7 steps): 21 s on 16 vCPUs (Intel Xeon).", "PBEsol DFPT electron–phonon coupling with its ground state and Boltzmann resistivity (10 atoms, 432 k-points, 16-point q-mesh, 8,192-point fine k- and q-mesh, spin-polarised): 2.7 h on 60 vCPUs (Intel Xeon).", "Together these used 160 vCPU-hours."]}}